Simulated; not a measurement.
{"material": "Fd-3m LiGa(111) on I4/mmm MoSi₂(001)", "family": "joints between two conductors", "design": {"substrate": "MoSi2", "film": "LiGa", "fit": 1}, "method": "One abrupt interface between two stoichiometric slabs in vacuum, at 0 K, with the film strained to the substrate. Indices are on the axes of each space group's standard setting. Each crystal was relaxed beforehand in r²SCAN+rVV10 in VASP. The learned potential PET-MAD ranked its faces and endings, and with D3 chose the arrangement, and but for magnetic metals and some other magnets set the film's thinning and inner displacements and each slab's far face, which DFT holds as they are. r²SCAN+rVV10 in our DFT code (PAW, 480 eV, dipole correction) relaxed up to 6 Å on each side of the interface, and the same atoms of each slab alone, for up to three pairs of endings. The values are those of the pair with the highest work of separation less the cost of its two cuts, which is the potential's less what the bare slabs gain in DFT.", "check_against_measurements": {"summary": "The works were compared with published values for 30 pairs. The 6 pairs of solid elements, whose values rest on estimated surface energies, were 0.27 J/m² off (root mean square), but the 24 of a metal on a carbide, nitride or boride, mostly measured as liquid drops and then raised by 28% (the median by which the solid metals' calculated surface energies exceed their liquids' measured surface tensions), were 1.3 J/m² too high on average, and their differences hardly beat predicting none (1.15 against 1.26 J/m²). The work functions of 41 faces, nearly all of elements, were 0.31 eV off, and 0.11 eV too low on average. Works between other compounds, and the distance, are unchecked. About a fifth of the library was added after this comparison: most of its magnets, ordered alloys and semimetals, every crystal of over 24 atoms, and those with Pr, Nd or a noble gas.", "properties": {"work of separation": {"bar": "missed, with an error in a change of 1.18 J/m², against a bar of 0.45 and 1.44 for predicting no change", "least_change_taken_as_resolved": "1.45 J/m²"}, "contact potential": {"bar": "missed, with an error in a change of 0.41 eV, against a bar of 0.30 and 0.82 for predicting no change", "least_change_taken_as_resolved": "0.45 eV"}}}, "warnings": ["Nothing tests how far the two crystals would react in time, or whether this interface could be grown. Other faces, endings or oxygen contents can give very different values."], "caution": "Some of these results are doubtful; see the notes after them.", "substrate": {"formula": "MoSi2", "space_group": "I4/mmm", "lattice_lengths_A": [3.198, 3.198, 7.817], "face": "(001)", "cells_in_the_ending": 1, "outer_planes_before_relaxing": "Si, Mo at 1.3 Å, Si at 2.6 Å", "on_the_relaxed_bare_face": "each element's outermost atom lies at a depth of 0.0 Å for Si and 1.2 Å for Mo", "bare_work_function_eV": 4.6}, "film": {"formula": "LiGa", "space_group": "Fd-3m", "lattice_lengths_A": [6.139, 6.139, 6.139], "face": "(111)", "cells_in_the_ending": 1, "outer_planes_before_relaxing": "Li, Ga at 0.9 Å, Ga at 1.8 Å, Li at 2.7 Å", "on_the_relaxed_bare_face": "each element's outermost atom lies at a depth of 0.0 Å for Li and 1.1 Å for Ga", "note": "The lattice lengths are the unstrained crystal's, and the bare levels the strained film's.", "bare_work_function_eV": 3.2}, "fit": "3 cells of LiGa(111) on 5 of MoSi₂(001), with [10-1] along [110], in 51.1 Å² and 93 atoms; the film is strained by +4.2% and +0.2% in the plane and −0.2% along its normal", "values": {"work_of_separation_J_per_m2": 1.78, "shortest_distance_across_A": 2.53, "contact_potential_eV": -1.4}, "standard_errors": {}, "definitions": {"work_of_separation_J_per_m2": "The energy to part the interface into two relaxed slabs, with the film still strained.", "shortest_distance_across_A": "The shortest distance between an atom of the substrate and one of the film.", "contact_potential_eV": "The film's work function less the substrate's, on the bare faces that join."}, "search": ["the learned potential PET-MAD, with D3's dispersion, relaxed 32 placings, and has a work of separation of 1.81 J/m² for this one", "MoSi₂ ends, before relaxing and in one cell of its face, in Si, Mo at 1.3 Å, Si at 2.6 Å", "LiGa ends, before relaxing and in one cell of its face, in Li, Ga at 0.9 Å, Ga at 1.8 Å, Li at 2.7 Å"], "other_endings": [], "bonding": "shortest distance across 2.53 Å (Li–Si, the film's atom first); contacts within 1.17 times their covalent radii and 0.7 Å of both atoms' shortest: Li–Si 21.5 per nm² at 2.53–2.80 Å, Ga–Si 3.9 per nm² at 2.56–2.61 Å, Li–Mo 5.9 per nm² at 2.63–2.89 Å, Ga–Mo 2.0 per nm² at 2.88 Å", "structure": {"cell_A": [[3.198, 3.198, 0.0], [-9.594, 6.396, 0.0], [0.0, 0.0, 38.4]], "symbols": "Si Mo Si Si Mo Si Si Mo Si Si Mo Si Si Mo Si Si Mo Si Si Mo Si Si Mo Si Si Mo Si Si Mo Si Si Mo Si Si Mo Si Si Mo Si Si Mo Si Si Mo Si Li Ga Ga Li Li Ga Ga Li Li Ga Ga Li Li Ga Ga Li Li Ga Ga Li Li Ga Ga Li Li Ga Ga Li Li Ga Ga Li Li Ga Ga Li Li Ga Ga Li Li Ga Ga Li Li Ga Ga Li", "substrate_atoms": 45, "positions_from_the_learned_potential_A": [[-4.79, 7.99, 6.64], [-6.4, 6.39, 7.88], [-4.8, 7.99, 9.14], [-6.4, 6.4, 10.44], [-4.8, 7.99, 11.71], [-6.4, 6.4, 13.01], [-4.8, 7.99, 14.32], [-6.41, 6.41, 15.59], [-4.78, 7.98, 16.86], [-1.6, 4.79, 6.64], [-3.2, 3.2, 7.88], [-1.6, 4.8, 9.14], [-3.2, 3.2, 10.44], [-1.6, 4.8, 11.71], [-3.2, 3.2, 13.0], [-1.61, 4.81, 14.29], [-3.2, 3.2, 15.53], [-1.51, 4.71, 16.84], [-4.79, 4.79, 6.64], [-3.2, 6.39, 7.88], [-4.8, 4.8, 9.14], [-3.2, 6.4, 10.44], [-4.8, 4.8, 11.71], [-3.2, 6.4, 13.0], [-4.8, 4.8, 14.31], [-3.19, 6.39, 15.58], [-4.85, 4.85, 16.9], [-7.99, 7.99, 6.64], [-6.4, 9.59, 7.88], [-7.99, 7.99, 9.14], [3.2, 3.2, 10.44], [1.6, 1.6, 11.71], [-0.0, 0.0, 13.0], [-7.99, 7.99, 14.3], [-0.01, 0.01, 15.6], [1.53, 1.67, 16.85], [-1.6, 1.6, 6.64], [-0.0, 3.2, 7.88], [-1.6, 1.6, 9.14], [-0.0, 3.2, 10.44], [-1.6, 1.6, 11.71], [0.0, 3.2, 12.99], [-1.6, 1.6, 14.31], [0.01, 3.19, 15.52], [-1.61, 1.61, 16.88], [-2.38, 5.56, 31.76], [-3.11, 3.09, 30.75], [-0.62, 3.81, 30.04], [-2.42, 5.6, 29.04], [-3.16, 3.14, 28.09], [-0.69, 3.88, 27.24], [-2.47, 5.66, 26.34], [-3.18, 3.18, 25.46], [-0.7, 3.89, 24.58], [-2.48, 5.67, 23.7], [-3.18, 3.18, 22.96], [-0.65, 3.84, 21.84], [-2.67, 5.87, 21.01], [-3.32, 3.32, 20.52], [-1.02, 4.22, 19.3], [-3.24, 3.24, 18.16], [-1.31, 1.3, 31.76], [1.16, 2.03, 30.75], [-5.95, 9.14, 30.04], [-1.35, 1.34, 29.04], [1.1, 2.07, 28.09], [-6.02, 9.21, 27.24], [-1.41, 1.4, 26.34], [1.08, 2.11, 25.46], [-6.03, 9.22, 24.58], [-1.41, 1.41, 23.7], [1.11, 2.08, 22.77], [-6.37, 9.57, 21.35], [-1.63, 1.64, 19.58], [0.96, 2.25, 19.74], [-6.34, 9.55, 18.59], [-6.64, 6.65, 18.43], [-6.64, 6.63, 31.76], [-4.17, 7.36, 30.75], [-4.89, 4.87, 30.04], [-6.68, 6.67, 29.04], [-4.23, 7.4, 28.09], [-4.95, 4.94, 27.24], [-6.74, 6.73, 26.34], [-4.25, 7.44, 25.46], [-4.96, 4.96, 24.58], [-6.74, 6.74, 23.7], [-4.35, 7.55, 22.74], [-4.96, 4.97, 22.11], [-6.79, 6.79, 21.12], [-4.46, 7.66, 19.93], [-5.0, 5.0, 19.5], [-3.0, 6.2, 18.33]], "relaxed_positions_A": [[-4.79, 7.99, 6.64], [-6.4, 6.39, 7.88], [-4.8, 7.99, 9.14], [-6.4, 6.4, 10.44], [-4.8, 7.99, 11.71], [-6.39, 6.39, 13.03], [-4.8, 8.0, 14.36], [-6.41, 6.41, 15.64], [-4.77, 7.97, 16.93], [-1.6, 4.79, 6.64], [-3.2, 3.2, 7.88], [-1.6, 4.8, 9.14], [-3.2, 3.2, 10.44], [-1.6, 4.8, 11.71], [-3.2, 3.2, 13.02], [-1.6, 4.8, 14.32], [-3.2, 3.2, 15.56], [-1.52, 4.72, 16.87], [-4.79, 4.79, 6.64], [-3.2, 6.39, 7.88], [-4.8, 4.8, 9.14], [-3.2, 6.4, 10.44], [-4.8, 4.8, 11.71], [-3.2, 6.4, 13.03], [-4.8, 4.8, 14.35], [-3.18, 6.38, 15.6], [-4.88, 4.89, 16.95], [-7.99, 7.99, 6.64], [-6.4, 9.59, 7.88], [-7.99, 7.99, 9.14], [3.2, 3.2, 10.44], [1.6, 1.6, 11.71], [-0.0, 0.0, 13.03], [-7.99, 7.99, 14.33], [-0.01, 0.01, 15.64], [1.56, 1.64, 16.85], [-1.6, 1.6, 6.64], [-0.0, 3.2, 7.88], [-1.6, 1.6, 9.14], [-0.0, 3.2, 10.44], [-1.6, 1.6, 11.71], [0.0, 3.2, 13.02], [-1.6, 1.6, 14.34], [0.01, 3.19, 15.58], [-1.62, 1.62, 16.94], [-2.37, 5.55, 31.87], [-3.09, 3.08, 30.86], [-0.61, 3.8, 30.15], [-2.4, 5.59, 29.15], [-3.15, 3.13, 28.2], [-0.68, 3.87, 27.35], [-2.46, 5.65, 26.45], [-3.17, 3.17, 25.57], [-0.69, 3.88, 24.69], [-2.46, 5.66, 23.81], [-3.17, 3.17, 23.05], [-0.63, 3.83, 21.87], [-2.66, 5.86, 21.07], [-3.3, 3.3, 20.59], [-1.0, 4.2, 19.33], [-3.28, 3.28, 18.19], [-1.3, 1.29, 31.87], [1.17, 2.02, 30.86], [-5.94, 9.13, 30.15], [-1.34, 1.33, 29.15], [1.12, 2.06, 28.2], [-6.01, 9.2, 27.35], [-1.39, 1.39, 26.45], [1.09, 2.1, 25.57], [-6.02, 9.21, 24.69], [-1.4, 1.4, 23.81], [1.12, 2.08, 22.87], [-6.37, 9.57, 21.34], [-1.63, 1.63, 19.62], [0.96, 2.24, 19.82], [-6.42, 9.62, 18.52], [-6.68, 6.69, 18.5], [-6.63, 6.62, 31.87], [-4.16, 7.35, 30.86], [-4.87, 4.86, 30.15], [-6.67, 6.66, 29.15], [-4.21, 7.39, 28.2], [-4.94, 4.93, 27.35], [-6.72, 6.72, 26.45], [-4.24, 7.43, 25.57], [-4.95, 4.95, 24.69], [-6.73, 6.73, 23.81], [-4.34, 7.54, 22.84], [-4.97, 4.97, 22.17], [-6.79, 6.79, 21.19], [-4.47, 7.67, 20.0], [-5.01, 5.03, 19.55], [-2.97, 6.18, 18.37]], "largest_force_eV_per_A": 0.027}, "notes_on_the_results": {"warnings": ["The joined cell has rearranged, moving an atom of Li in LiGa by 2.7 Å, and another search could end elsewhere."]}, "run_times": ["structure search with the learned potential PET-MAD and D3 (93 atoms): 194 s on 16 vCPUs (AMD EPYC).", "r²SCAN+rVV10 relaxation of a slab in our DFT code, 3 runs (45 to 93 atoms): 46 to 126 s each on 16 vCPUs (AMD EPYC).", "r²SCAN+rVV10 single point of a slab in our DFT code, 3 runs (45 to 93 atoms): 31 to 301 s each on 16 vCPUs (AMD EPYC, Intel Xeon)."]}